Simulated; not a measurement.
{"formula": "CaY2Si6", "space_group": "P6/mmm", "property": "optical response and colour of a metal", "method": {"name": "r²SCAN", "program": "dft", "known_error": "In our tests on 21 metals, its reflectance near 633 nm missed the measured one by 4 percentage points in the median, but by 19 to 28 in copper, TiN and AuAl₂, and in an earlier test by 38 in VN."}, "notes": ["The spectrum is that of independent particles, without local fields or spin–orbit coupling. The free electrons' damping isn't calculated, but taken as 0.1 eV. The transitions between bands are smeared by 0.1 eV, and their lifetimes, which would smooth peaks and dips, are left out.", "A reflectance is a flat surface's at normal incidence, and the colour is that of its mirror reflection in daylight. They and ε are means over polarisations. The film is free-standing and has that mean ε, and the sunlight is AM1.5G. The sphere is far smaller than the wavelength, and a value for a range is a mean over photon energy.", "The lowest plasmon is taken as the first energy at which ε₁ rises through zero with an ε₂ under 2, or under 5 if that zero is sharp. The strongest peak of energy loss can lie far higher. Over 8 eV ε₁ often grazes zero, so the plasmon can be many eV wide, and another zero could have counted. Its energy hasn't been tested against measurement."], "structure": {"cell": {"a": 7.052, "c": 4.056}, "sites": [["Ca", "1a", 0, 0, 0], ["Y", "2c", "1/3", "2/3", 0], ["Si", "6k", 0.335, 0, 0.5]], "relaxed_in": "r²SCAN", "starting_structure": "a calculated one from the Alexandria database"}, "values": {"unscreened_plasma_energy_of_free_electrons_eV": 6.0, "least_unscreened_plasma_energy_over_polarisations_eV": 4.25, "polarisation_of_plasmon_and_onset": "across c", "lowest_plasmon_eV": 15.54, "interband_onset_eV": null, "reflectance_percent": {"450 nm": 61, "550 nm": 67, "633 nm": 71, "650 nm": 72}, "permittivity_at_633_nm": {"ε1": -17, "ε2": 17}, "interband_ε2": {"0.5 eV": 61, "0.75 eV": 55, "1 eV": 45, "1.25 eV": 39, "1.5 eV": 33, "2 eV": 15, "3 eV": 7.5, "5 eV": 10}, "plasmonic_quality_−ε1/ε2_at_633_nm": 1.0, "colour_CIELAB": {"L*": 86, "a*": 1, "b*": 5, "C*": 5}, "sunlight_absorbed_by_an_opaque_piece_percent": 30, "daylight_through_a_10_nm_film_percent": 26, "width_of_hyperbolic_range_eV": 0.0, "absorption_of_a_small_sphere_in_water_um2_per_um3": {"400 to 700 nm": 17, "700 to 1350 nm": 3.5}, "mean_interband_ε2_from_800_to_2500_nm": 46}, "ground_state": {"method": "r²SCAN", "program": "dft", "energy_above_hull_meV_per_atom": 93, "magnetic_order": "none"}, "notes_on_the_results": {"notes": ["The free electrons' plasma energy is 6.00 eV (6.7 across c and 4.2 along c). The plasmon is given for light polarised across c, where the crystal conducts best. With the transitions between bands, the lowest plasmon lies at 15.54 eV, where that polarisation's ε₁ rises through zero and ε₂, with the free electrons' part, is 0.13.", "Up to 8 eV, the mean ε₂ of the transitions between bands has a local peak of 11 at 4.9 eV. For light polarised across c, the ε₂ of the transitions between bands is already over 1 at 0.3 eV, the lowest energy that is looked at, so no onset is given. A clear window, in which it stays under 1 just above the plasmon, is looked for only where the plasmon lies under 5 eV.", "At 633 nm, by axis, ε is −23 + 18i across c and −4.5 + 14i along c. Depending on the polarisation, it reflects 79% across c and 55% along c, a contrast of 24 points.", "The absorption of a small sphere of it in water has no strong, clear peak between 0.5 and 5 eV, but rises to 52 μm² per μm³ by 5 eV. The sphere's plasmon needs ε₁ near −3.5 and a small ε₂.", "From 2.69 eV to 4.18 eV, ε₁ is negative for one polarisation and positive for another, and that is the widest of several such stretches. But to count as hyperbolic it has to be larger in size than ε₂ in both, and no such range is 0.05 eV wide. Within that stretch it comes nearest at 3.64 eV, where ε is −2.9 + 6.6i across c and 3.9 + 9.4i along c."]}, "run_times": {"this_property": ["r²SCAN single point with independent-particle optics (9 atoms, 396 k-points, 96 bands, k·p interpolation between the k-points): 90 s on 4 vCPUs (Intel Xeon)."]}}